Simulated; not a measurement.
{"formula": "Ca2GaN", "space_group": "P2_1/m", "property": "plasma frequency and Fermi velocity", "method": {"name": "r²SCAN", "program": "The DFT code and BoltzTraP2 26.3.1", "known_error": "In our tests on 28 metals, its plasma frequencies missed the measured ones by 13% in the median and were mostly too high, most of all in the magnets Fe and FeSn, at 1.7 and 2.6 times the measured."}, "notes": ["BoltzTraP2 interpolated the bands from 6726 irreducible k-points. The sums over the Fermi surface are at 300 K, without spin–orbit coupling. The plasma frequency is Drude's, unscreened. All electrons are taken to have one mean free path λ, which isn't calculated. Correlations that make electrons heavier are left out."], "caution": "The crystal's structure or ground state is in some doubt; see the notes after the results.", "values": {"plasma_frequency_eV": 3.72, "rms_fermi_velocity_1e5_m_per_s": 6.13, "resistivity_times_mean_free_path_1e-16_ohm_m2": 24.4, "lowest_plasma_frequency_eV": 0.49, "highest_plasma_frequency_eV": 5.62, "resistivity_times_mean_free_path_along_best_axis_1e-16_ohm_m2": 11.0, "resistivity_times_mean_free_path_along_worst_axis_1e-16_ohm_m2": 781}, "structure": {"cell": {"a": 6.197, "b": 3.615, "c": 8.204, "beta": 106.52}, "sites": [["Ca", "2e", 0.1384, 0.25, 0.1621], ["Ca", "2e", 0.3533, 0.25, 0.8467], ["Ga", "2e", 0.8578, 0.25, 0.4941], ["N", "2e", 0.7471, 0.25, 0.9887]], "relaxed_in": "r²SCAN", "starting_structure": "a calculated one from the Alexandria database"}, "ground_state": {"method": "r²SCAN", "program": "dft", "energy_above_hull_meV_per_atom": 101, "magnetic_order": "none"}, "notes_on_the_results": {"notes": ["The plasma frequency is 5.62 eV along b, 3.12 along a and 0.49 normal to the ab plane, with a root mean square of 3.72. On their own k-mesh, these sums have 0.31 states per eV and atom at the Fermi level.", "The resistivity times λ is 11.0 × 10⁻¹⁶ Ω m² along b, 33.1 along a and 781 normal to the ab plane, with a harmonic mean of 24.4.", "The remaining notes are on the crystal's structure and ground state.", "Another structure of this formula, one built by analogy with a form of Ca₂InN, in space group Cmcm, lies 45 meV per atom below the crystal."]}, "run_times": {"this_property": ["r²SCAN single point with band energies, 11 runs (8 atoms, 270 k-points): from 8 s (bands at 320 k-points) to 62 s (bands at 2,350 k-points) on 16 vCPUs, summing to 5.7 min.", "BoltzTraP2, band interpolation and Boltzmann transport, 4 runs (8 atoms, 3 bands): from 3 s (126 irreducible k-points) to 32 s (2,350 irreducible k-points) on 4 vCPUs (AMD EPYC), summing to 44 s.", "BoltzTraP2, band interpolation and Boltzmann transport (8 atoms, 3 bands, 6,726 irreducible k-points): 1.8 min on 32 vCPUs (AMD EPYC).", "Together these used 2.5 vCPU-hours."]}}